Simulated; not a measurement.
{"formula": "TiVO4", "space_group": "Cm", "property": "infrared spectrum", "method": {"name": "r²SCAN+U (U = 1.4 eV on Ti and 1 eV on V), from the harmonic vibrations at Γ and the Born charges, with those charges from Berry phases, and with the electronic permittivity in HSE06", "program": "dft", "known_error": "In our tests of r²SCAN on 200 measured infrared and Raman lines of 41 crystals, half of the frequencies were within 1.6% and nine in ten within 7%, soft ones worst, but no intensity was compared with a measurement; none of those tests was on a magnet."}, "notes": ["In our tests HSE06's electronic permittivity was 5% below the measured one in MnO, and 7 to 25% below PBEsol+U's in four oxides.", "By symmetry, the optical modes are 10A′ + 5A″, seen in both Raman and infrared spectra.", "Only a few kinds of bond are examined in naming a mode's motion, so it may also stretch others.", "The lines are at their harmonic, transverse frequencies. Stability away from Γ wasn't calculated. Intensities are areas, averaged over directions and for a mole of the formula as it's written. A relative one has the largest as 100. Brackets give the direction of the field that is absorbed. Only the main shares of the kinetic energy are given.", "The remaining notes are on the crystal's structure and ground state.", "r²SCAN+U can choose the wrong magnetic order, or give one to a crystal that really has none.", "A U can give moments to a compound with one d electron that really has none, as it does the metal SrVO₃, and VO₂, whose ions really pair."], "caution": "Some of these results are doubtful; see the notes after them.", "structure": {"cell": {"a": 10.226, "b": 3.829, "c": 3.694, "beta": 110.49}, "sites": [["Ti", "2a", 0, 0, 0], ["V", "2a", 0.263, 0, 0.7097], ["O", "2a", 0.0526, 0, 0.5463], ["O", "2a", 0.223, 0, 0.214], ["O", "2a", 0.4612, 0, 0.9515], ["O", "2a", 0.8012, 0, 0.7953]], "relaxed_in": "r²SCAN+U (U = 1.4 eV on Ti and 1 eV on V)", "starting_structure": "a calculated one from the Materials Project"}, "values": {"infrared_active_lines": 15, "strongest_line_cm-1": 451, "its_intensity_km_per_mol": 2293, "total_intensity_km_per_mol": 11247, "highest_polar_longitudinal_frequency_cm-1": 934, "lines": [{"frequency_cm-1": 174, "symmetry": "A″ (∥ b)", "relative_intensity": 8, "raman_active": true, "kinetic_energy": "Ti 55%, V 29%, O 16%"}, {"frequency_cm-1": 184, "symmetry": "A′ (⊥ b)", "relative_intensity": 5, "raman_active": true, "kinetic_energy": "Ti 54%, V 36%"}, {"frequency_cm-1": 220, "symmetry": "A′ (⊥ b)", "relative_intensity": 8, "raman_active": true, "kinetic_energy": "O 93%"}, {"frequency_cm-1": 222, "symmetry": "A″ (∥ b)", "relative_intensity": 1, "raman_active": true, "kinetic_energy": "O 88%"}, {"frequency_cm-1": 287, "symmetry": "A′ (⊥ b)", "relative_intensity": 83, "raman_active": true, "kinetic_energy": "O 60%, Ti 30%"}, {"frequency_cm-1": 310, "symmetry": "A″ (∥ b)", "relative_intensity": 54, "raman_active": true, "kinetic_energy": "O 65%, V 30%"}, {"frequency_cm-1": 348, "symmetry": "A′ (⊥ b)", "relative_intensity": 24, "raman_active": true, "kinetic_energy": "O 67%, Ti 21%"}, {"frequency_cm-1": 404, "symmetry": "A′ (⊥ b)", "relative_intensity": 27, "raman_active": true, "kinetic_energy": "V 60%, O 31%", "motion": "stretches V–O"}, {"frequency_cm-1": 451, "symmetry": "A″ (∥ b)", "relative_intensity": 100, "raman_active": true, "kinetic_energy": "O 92%", "motion": "stretches V–O"}, {"frequency_cm-1": 472, "symmetry": "A′ (⊥ b)", "relative_intensity": 67, "raman_active": true, "kinetic_energy": "O 93%"}, {"frequency_cm-1": 516, "symmetry": "A′ (⊥ b)", "relative_intensity": 77, "raman_active": true, "kinetic_energy": "O 89%"}, {"frequency_cm-1": 545, "symmetry": "A′ (⊥ b)", "relative_intensity": 3, "raman_active": true, "kinetic_energy": "O 93%", "motion": "stretches V–O"}, {"frequency_cm-1": 585, "symmetry": "A′ (⊥ b)", "relative_intensity": 20, "raman_active": true, "kinetic_energy": "O 93%"}, {"frequency_cm-1": 627, "symmetry": "A″ (∥ b)", "relative_intensity": 0, "raman_active": true, "kinetic_energy": "O 99%", "motion": "stretches V–O"}, {"frequency_cm-1": 698, "symmetry": "A′ (⊥ b)", "relative_intensity": 15, "raman_active": true, "kinetic_energy": "O 93%", "motion": "stretches V–O"}]}, "ground_state": {"method": "r²SCAN+U", "program": "dft", "energy_above_hull_meV_per_atom": 28, "magnetic_order": "ferromagnetic"}, "notes_on_the_results": {"notes": ["The second strongest line, at 287 cm⁻¹, is 83% as strong as the strongest, so a small error could make them change places.", "The Born charges, as means over directions and each element's atoms, are 5.87 for Ti, 5.18 for V and −2.76 for O. A line's dipole needn't follow from the mean Born charges, since their principal values run from 4.16 to 6.39 for V and from −5.36 to −0.92 for O.", "The remaining notes are on the crystal's structure and ground state.", "Another structure of this formula, one from Alexandria in space group C2/m, lies 23 meV per atom below the crystal."]}, "run_times": {"this_property": ["r²SCAN+U finite-difference Γ-point phonons with their ground state (6 atoms, 336 k-points, spin-polarised): 5.0 min on 16 vCPUs (AMD EPYC).", "r²SCAN+U single point with Berry-phase polarisation, 25 runs (6 atoms, 10×10×10 k-mesh, spin-polarised): 39 to 83 s each on 16 vCPUs, summing to 24 min.", "HSE06 single point (6 atoms, 120 k-points, spin-polarised): 15 min on 16 vCPUs (AMD EPYC).", "HSE06 DFPT permittivity and Born charges with their ground state (6 atoms, 120 k-points, further k-points of its own for the field's response, spin-polarised): 2.2 min on 16 vCPUs (AMD EPYC).", "Together these used 12 vCPU-hours."]}}